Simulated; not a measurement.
{"series": "Loss of hfac from M(hfac)3 as a radical, in the gas", "what_changes": "the central atom, M", "about": "These values are gathered from the members' own records, and the series may have further members that aren't given here. A pair of members is compared in the methods that have both. The methods disagree on it if two put it in opposite orders, each by more than any stated margin, and it's otherwise too close to tell if one is within that margin. Signs are counted likewise. A percentage is null where the mean size is within the margin. Agreement between methods doesn't show that they're right.", "quantities": [{"quantity": "the reaction's enthalpy at 298 K, in kJ/mol", "methods_and_checks": [{"for": ["Sc(hfac)3", "Y(hfac)3", "La(hfac)3", "Cr(hfac)3", "Fe(hfac)3", "Ru(hfac)3", "Co(hfac)3", "Rh(hfac)3", "Ir(hfac)3"], "about": "Single points, in Gaussian bases, on PBE0-D3(BJ) structures, with shared vibrational and spin–orbit terms. CCSD(T) is in a triple-zeta basis, with MP2's correction to quadruple zeta. A member may never have been made. The check that follows covers only the members that are marked as within it. On 30 measured transition metals' bond enthalpies (nearly all to F, Cl or methyl, and none of them to Zr or Hf), ωB97M-V is off by a mean of 18 kJ/mol (4.8%), and passes the marks that were set beforehand."}, {"for": ["Al(hfac)3", "Ga(hfac)3", "In(hfac)3"], "about": "Single points, in Gaussian bases, on PBE0-D3(BJ) structures, with shared vibrational and spin–orbit terms. CCSD(T) is in a triple-zeta basis, with MP2's correction to quadruple zeta. A member may never have been made. The check that follows covers only the members that are marked as within it. On 36 measured main-group bond enthalpies (nearly all to H, halogens or alkyls, and none of them to Ga or In), ωB97M-V is off by a mean of 10 kJ/mol (3.1%), and passes the marks that were set beforehand."}], "members": [{"member": "Sc(hfac)3", "note": "Without the double hybrid the functionals' values of the reaction energy still span 64 kJ/mol, and no CCSD(T) decides between them. The DFT code warned of Sc(hfac)2 in r²SCAN-D4 (changed spin), so that method's value is less sure.", "ωB97M-V": 474.4, "PBE0-D3(BJ)": 423.2, "r²SCAN-D4": 410.2, "ωB97M(2)": 480.8}, {"member": "Y(hfac)3", "ωB97M-V": 491.9, "PBE0-D3(BJ)": 458.5, "r²SCAN-D4": 448.6, "ωB97M(2)": 498.0}, {"member": "La(hfac)3", "ωB97M-V": 462.3, "PBE0-D3(BJ)": 439.8, "r²SCAN-D4": 431.5, "ωB97M(2)": 472.1}, {"member": "Cr(hfac)3", "ωB97M-V": 329.4, "PBE0-D3(BJ)": 323.1, "r²SCAN-D4": 365.3, "ωB97M(2)": 347.9}, {"member": "Fe(hfac)3", "note": "The methods disagree on the spin of Fe(hfac)3: the doublet is lower in ωB97M(2). Every value is for the sextet. ", "ωB97M-V": 216.1, "PBE0-D3(BJ)": 215.3, "r²SCAN-D4": 246.0, "ωB97M(2)": 221.0}, {"member": "Ru(hfac)3", "ωB97M-V": 330.4, "PBE0-D3(BJ)": 325.7, "r²SCAN-D4": 356.9, "ωB97M(2)": 359.9}, {"member": "Co(hfac)3", "note": "Without the double hybrid the functionals' values of the reaction energy still span 99 kJ/mol, and no CCSD(T) decides between them.", "ωB97M-V": 193.9, "PBE0-D3(BJ)": 171.7, "r²SCAN-D4": 270.3, "ωB97M(2)": 273.7}, {"member": "Rh(hfac)3", "ωB97M-V": 293.9, "PBE0-D3(BJ)": 295.8, "r²SCAN-D4": 333.5, "ωB97M(2)": 327.2}, {"member": "Ir(hfac)3", "ωB97M-V": 336.3, "PBE0-D3(BJ)": 330.7, "r²SCAN-D4": 342.4, "ωB97M(2)": 355.1}, {"member": "Al(hfac)3", "note": "The DFT code warned of Al(hfac)2 in ωB97M-V (changed spin), so that method's value is less sure. The DFT code warned of Al(hfac)2 in ωB97M(2) (changed spin), so that method's value is less sure. The DFT code warned of Al(hfac)2 in r²SCAN-D4 (changed spin), so that method's value is less sure.", "ωB97M-V": 461.6, "PBE0-D3(BJ)": 402.8, "r²SCAN-D4": 393.1, "ωB97M(2)": 460.6}, {"member": "Ga(hfac)3", "ωB97M-V": 398.6, "PBE0-D3(BJ)": 372.9, "r²SCAN-D4": 375.8, "ωB97M(2)": 405.1}, {"member": "In(hfac)3", "ωB97M-V": 388.9, "PBE0-D3(BJ)": 375.1, "r²SCAN-D4": 380.1, "ωB97M(2)": 393.7}], "agreement": {"margin": 4.0, "all methods": {"on_each_member's_sign": {"agree": 12, "disagree": 0}, "on_each_pair's_order": {"agree": 59, "disagree": 6, "too_close_to_tell": 1}}, "PBE0-D3(BJ) against ωB97M-V": {"on_each_member's_sign": {"agree": 12, "disagree": 0}, "on_each_pair's_order": {"agree": 62, "disagree": 1, "too_close_to_tell": 3}, "mean_difference": -20.3, "mean_absolute_difference_as_percent_of_the_mean_size": 5.6, "mean_absolute_difference_in_changes_between_members_as_percent_of_their_mean_size": 19.2}, "r²SCAN-D4 against ωB97M-V": {"on_each_member's_sign": {"agree": 12, "disagree": 0}, "on_each_pair's_order": {"agree": 59, "disagree": 5, "too_close_to_tell": 2}, "mean_difference": -2.0, "mean_absolute_difference_as_percent_of_the_mean_size": 10.3, "mean_absolute_difference_in_changes_between_members_as_percent_of_their_mean_size": 46.1}, "ωB97M(2) against ωB97M-V": {"on_each_member's_sign": {"agree": 12, "disagree": 0}, "on_each_pair's_order": {"agree": 62, "disagree": 2, "too_close_to_tell": 2}, "mean_difference": 18.1, "mean_absolute_difference_as_percent_of_the_mean_size": 5.0, "mean_absolute_difference_in_changes_between_members_as_percent_of_their_mean_size": 18.5}}}]}